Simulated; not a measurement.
{"series": "Ni(CH2CHCH2)(Cp)* (Cp is cyclopentadienyl, C5H5), on the clean faces of conductors", "what_changes": "the face", "about": "These values are gathered from the members' own records, and the series may have further members that aren't given here. A pair of members is compared in the methods that have both. The methods disagree on it if two put it in opposite orders, each by more than any stated margin, and it's otherwise too close to tell if one is within that margin. Signs are counted likewise. A percentage is null where the mean size is within the margin. Agreement between methods doesn't show that they're right.", "quantities": [{"quantity": "the energy of Ni(CH2CHCH2)Cp(g) → Ni(CH2CHCH2)(Cp)*, in eV", "methods_and_checks": ["Plane-wave PAW DFT. rev-vdW-DF2 made the structures and vibrations, from starts that learned potentials proposed, and r²SCAN+rVV10, optB88-vdW and RPBE are single points on those structures. optB88-vdW is close kin to rev-vdW-DF2, so their agreement shows little, and RPBE has no dispersion, so it binds large fragments too weakly. A star marks what is adsorbed. Each fragment is alone in its cell on a clean face, where a film that grows is crowded and rough. Energies are electronic, with no zero-point energy unless they say so. Against 9 binding energies of H, O and small molecules on Ru, Rh and Ir, derived from measurements, the mean absolute error was 0.33 eV (29% of the mean size) in rev-vdW-DF2, 0.49 (43%) in r²SCAN+rVV10, 0.33 (29%) in optB88-vdW and 0.29 (25%) in RPBE. In rev-vdW-DF2, all of them were too strong. RPBE's error is mostly that of NH₃ and two alkanes, which it binds too weakly or not at all. In rev-vdW-DF2, 7 differences between them of over 0.2 eV (0.61 on average) were 25% off, and 100% had the right sign. So rev-vdW-DF2 missed our pass mark (0.2 eV and 25%, with differences under 50% off and 85% right in sign). Trends between faces are barely tested. No measured case had a halogen, a precursor or a large ligand, or was on Mo or a compound. In all 26 whole reactions that were checked against tabulated enthalpies (of metal halides, carbonyls and RuO₄), all four methods put the way from the gaseous precursor to the film too far uphill, by a mean 1.6 to 1.9 eV a molecule (47% to 57% of the mean size). Their spread doesn't show this error, and how it's shared among the steps is unknown."], "members": [{"member": "Ni(111)", "rev-vdW-DF2": -1.08, "r²SCAN+rVV10": -1.18, "optB88-vdW": -1.03, "RPBE": 0.55}, {"member": "NiAl(100)", "rev-vdW-DF2": -3.69, "r²SCAN+rVV10": -3.88, "optB88-vdW": -3.78, "RPBE": -1.91}, {"member": "NiAl(110)", "rev-vdW-DF2": -0.6, "r²SCAN+rVV10": -0.67, "optB88-vdW": -0.69, "RPBE": 0.18}, {"member": "NiSi(010)", "rev-vdW-DF2": -2.67, "r²SCAN+rVV10": -3.09, "optB88-vdW": -2.57, "RPBE": -0.62}, {"member": "NiSi(111)", "rev-vdW-DF2": -1.93, "r²SCAN+rVV10": -2.15, "optB88-vdW": -2.04, "RPBE": -0.57}, {"member": "NiSi₂(111)", "rev-vdW-DF2": -1.72, "r²SCAN+rVV10": -1.94, "optB88-vdW": -1.84, "RPBE": -0.45}, {"member": "Ni₂Al₃(10-11)", "rev-vdW-DF2": -1.16, "r²SCAN+rVV10": -1.26, "optB88-vdW": -1.27, "RPBE": -0.37}, {"member": "δ-Ni₂Si(100)", "note": "It has a ring that lies on the slab, and holds its Ni by only one carbon, so it's well on the way to splitting.", "rev-vdW-DF2": -3.25, "r²SCAN+rVV10": -3.56, "optB88-vdW": -3.1, "RPBE": -1.29}], "agreement": {"margin": 0.05, "all methods but RPBE": {"on_each_member's_sign": {"agree": 8, "disagree": 0}, "on_each_pair's_order": {"agree": 28, "disagree": 0}}, "all methods": {"on_each_member's_sign": {"agree": 6, "disagree": 2}, "on_each_pair's_order": {"agree": 26, "disagree": 1, "too_close_to_tell": 1}}, "r²SCAN+rVV10 against rev-vdW-DF2": {"on_each_member's_sign": {"agree": 8, "disagree": 0}, "on_each_pair's_order": {"agree": 28, "disagree": 0}, "mean_difference": -0.204, "mean_absolute_difference_as_percent_of_the_mean_size": 10.1, "mean_absolute_difference_in_changes_between_members_as_percent_of_their_mean_size": 10.5}, "optB88-vdW against rev-vdW-DF2": {"on_each_member's_sign": {"agree": 8, "disagree": 0}, "on_each_pair's_order": {"agree": 28, "disagree": 0}, "mean_difference": -0.0275, "mean_absolute_difference_as_percent_of_the_mean_size": 5.1, "mean_absolute_difference_in_changes_between_members_as_percent_of_their_mean_size": 9.2}, "RPBE against rev-vdW-DF2": {"on_each_member's_sign": {"agree": 6, "disagree": 2}, "on_each_pair's_order": {"agree": 26, "disagree": 1, "too_close_to_tell": 1}, "mean_difference": 1.45, "mean_absolute_difference_as_percent_of_the_mean_size": 72.2, "mean_absolute_difference_in_changes_between_members_as_percent_of_their_mean_size": 44.4}}}]}